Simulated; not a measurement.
{"formula": "CsPbDyI6", "space_group": "P312", "property": "orbital make-up of the electronic states", "method": {"name": "r²SCAN+rVV10, with Löwdin's projections of the states", "program": "our DFT code", "known_error": "In our tests on 61 crystals, our DFT code and VASP agreed within 0.05 eV on a centre and 1 point on a share nine times in ten, but another choice of orbitals often changes a share by 10 to 60% of itself, and typically moves a centre by 0.1 eV, or by 0.3 for an early metal's d and 0.7 for a metal's p."}, "notes": ["Our DFT code projects the states on free atoms' orbitals, made orthogonal by Löwdin's method, and our own script averages over energy, so counts and shares are approximate.", "A shell's centre is the mean energy of the middle 80% of its filled states, over all its element's atoms, and its marks are the means around their 10% and 90% points. Its count includes its share of the bonds, so a formally empty shell has one too.", "Energies are from the valence-band top, and states are counted down to −17 eV. A shell may have gaps between its marks, so its centre is a mean and needn't be a level. Weight in a distant band can pull a mark far out, and the centre too.", "The shares of the highest filled and the lowest empty state are means over any states that are degenerate with them. Those within 0.3 eV can differ, since a flatter band nearby can outweigh that state.", "The rest of the states lies in shells that aren't named, such as most elements' outer s, or in no orbital, as between the atoms. Most metals' empty p shells aren't projected on, so their neighbours' counts and shares take in part of that weight.", "The empty d shell of Cs isn't projected on, so the other atoms' shares take in part of that weight.", "The d shell of Dy is wide enough to take in part of the neighbours' states, so its weight in the filled states can be too high.", "These states are calculated without spin–orbit coupling, which would split Cs 5p, I 5p and Pb 6p.", "The remaining notes are on the crystal's structure and ground state.", "Dy is calculated as trivalent, with its 4f electrons held in the core, so their moment and levels are left out. Its PAW file is pslibrary's, regenerated with an added f projector that was set by agreement with VASP.", "The gap in r²SCAN+rVV10 is usually too narrow, but the 4f levels that are left out, above all Pr's and Tb's, can really lie inside a wide gap, and make the real one narrower still.", "With spin–orbit coupling a gap in r²SCAN+rVV10 is usually too narrow, so it needn't be nearer the real one than the gap without.", "The ground state's values with spin–orbit coupling are our DFT code's without it, plus the changes that VASP finds in r²SCAN, since our DFT code can't add it with our PAW files that hold 4f electrons in the core."], "caution": "The crystal's structure or ground state is in some doubt; see the notes after the results.", "values": {"filled_shells": {"Cs 5p": {"electrons_per_atom": 6.0, "centre_eV": -7.33, "lower_mark_eV": -7.4, "upper_mark_eV": -7.2}, "Pb 6s": {"electrons_per_atom": 2.0, "centre_eV": -6.6, "lower_mark_eV": -8.5, "upper_mark_eV": -1.1}, "Pb 6p": {"electrons_per_atom": 1.6, "centre_eV": null, "lower_mark_eV": null, "upper_mark_eV": -1.1}, "Dy 5d": {"electrons_per_atom": 1.8, "centre_eV": null, "lower_mark_eV": null, "upper_mark_eV": -1.0}, "I 5p": {"electrons_per_atom": 5.4, "centre_eV": -1.27, "lower_mark_eV": -2.5, "upper_mark_eV": -0.4}}, "shares_within_0.3_eV_of_the_valence_band_top_percent": {"I 5p": 86, "Pb 6s": 12, "Dy 5d": 1, "the rest": 1}, "shares_within_0.3_eV_of_the_conduction_band_bottom_percent": {"Dy 5d": 61, "Pb 6p": 24, "I 5p": 8, "the rest": 7}, "shares_of_the_highest_filled_state_percent": {"I 5p": 86, "Pb 6s": 12, "Dy 5d": 1, "the rest": 1}, "shares_of_the_lowest_empty_state_percent": {"Pb 6p": 43, "Dy 5d": 42, "I 5p": 7, "the rest": 8}}, "structure": {"cell": {"a": 8.137, "c": 7.827}, "sites": [["Cs", "1a", 0, 0, 0], ["Pb", "1d", "1/3", "2/3", 0.5], ["Dy", "1f", "2/3", "1/3", 0.5], ["I", "6l", 0.3903, 0.0175, 0.7317]], "relaxed_in": "r²SCAN+rVV10", "starting_structure": "a calculated one from the Alexandria database"}, "ground_state": {"method": "r²SCAN+rVV10", "program": "our DFT code", "energy_above_hull_meV_per_atom": 46, "magnetic_order_without_4f_moments": "none"}, "notes_on_the_results": {"notes": ["Part of Pb 6p lies far down, among the s bands, which pull its lower mark down to −11.2 eV, and can pull its centre too, which comes out at −3.06 eV, so neither is given as a value.", "Part of Dy 5d lies far down, among the s bands, which pull its lower mark down to −10.0 eV, and can pull its centre too, which comes out at −2.39 eV, so neither is given as a value.", "The highest energy at which Cs 5p holds most of the states is −7.30 eV, and the next band begins 0.15 eV above that.", "The remaining notes are on the crystal's structure and ground state.", "The ground state's band edges weren't searched for again with spin–orbit coupling, so its gap with that may be too wide."]}, "run_times": {"this_property": ["Our DFT code, r²SCAN+rVV10 single point with density of states (9 atoms, 4×4×4 k-mesh, 448-point k-mesh for the density of states): 46 s on 16 vCPUs (Intel Xeon)."]}}